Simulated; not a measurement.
{"formula": "Ca2B6O11", "space_group": "P2_1/c", "property": "point defect", "of": {"defect": "Pm on Ca's site", "site": ["Ca", "4e", 0.0251, 0.0085, 0.2814]}, "method": {"name": "r²SCAN supercell at one k-point, searched from several starting structures in PBEsol, corrected for its size, and set against HSE06's band edges, with the 4f electrons of Pm held in the core, as many as Pm³⁺ has", "program": "VASP 6.6.1, with our DFT code for the band edges and the permittivity, and pydefect 0.10.1 for the correction", "known_error": "This sort of defect wasn't checked systematically, but donors' levels deeper than 0.1 eV were 0.4 eV from measured ones on average, and anion vacancies' 0.6 eV; any level at which the 4f shell of Pm gains or loses an electron is missing, and so is any charge that needs one; formation energies were 0.5 eV off for Schottky and Frenkel pairs, nearly all in halides, and a like calculation of neutral oxygen vacancies was 0.8 eV off."}, "notes": ["This Pm has its usual valence at a charge of +1, so at −1 and −2 the last electrons may be trapped on the host's atoms beside it. Only the nearest neighbours are listed, so longer bonds may be left out.", "The remaining notes are on the crystal's structure and ground state.", "The gap in r²SCAN is typically 20 to 30% too narrow, by our tests."], "caution": "Some of these results are doubtful; see the notes after them.", "structure": {"cell": {"a": 8.568, "b": 10.724, "c": 8.631, "beta": 111.31}, "sites": [["Ca", "4e", 0.0251, 0.0085, 0.2814], ["Ca", "4e", 0.4157, 0.1615, 0.6406], ["B", "4e", 0.0092, 0.2495, 0.9881], ["B", "4e", 0.196, 0.237, 0.3073], ["B", "4e", 0.24, 0.6157, 0.6212], ["B", "4e", 0.2852, 0.6554, 0.1006], ["B", "4e", 0.287, 0.0635, 0.9599], ["B", "4e", 0.4163, 0.08, 0.267], ["O", "4e", 0.0709, 0.1988, 0.1543], ["O", "4e", 0.0803, 0.6527, 0.6261], ["O", "4e", 0.1142, 0.6351, 0.0287], ["O", "4e", 0.1437, 0.195, 0.4448], ["O", "4e", 0.2199, 0.5506, 0.463], ["O", "4e", 0.2239, 0.1241, 0.8075], ["O", "4e", 0.326, 0.5352, 0.7647], ["O", "4e", 0.3458, 0.7264, 0.6376], ["O", "4e", 0.362, 0.1803, 0.3462], ["O", "4e", 0.3983, 0.5582, 0.1378], ["O", "4e", 0.3997, 0.1189, 0.0959]], "relaxed_in": "r²SCAN", "starting_structure": "a calculated one from the Materials Project"}, "values": {"stable_charges": null, "transition_levels": null, "formation_energy_with_fermi_level_at_valence_band_top_eV": null, "formation_energy_with_fermi_level_in_mid_gap_eV": null}, "ground_state": {"method": "r²SCAN", "program": "our DFT code", "energy_above_hull_meV_per_atom": 0, "magnetic_order": "none"}, "notes_on_the_results": {"notes": ["Charges from +1 to −3 were calculated, in a supercell of 76 atoms whose images lie 8.6 Å apart. There, at one mean-value k-point, away from Γ, VASP relaxed 20 defect structures with PBEsol, and then, with r²SCAN, the best at each charge that the defect held. A relaxation stops, often at its first step in the second functional, once it is predicted to gain under 4 meV more in the first or 8 meV in the second, and that gain is counted. One that runs out of steps may have up to 50 meV left. The size correction (after Kumagai and Oba) uses a static permittivity of 6.6 to 7.3 by axis. Of two sites it is on the one that is lowest at a charge of +1, by 0.13 eV in PBEsol. Its other charges were started only there, and on another site its levels may differ.", "The band edges are HSE06's, by our DFT code, 7.5 eV apart. Aligned by the mean electrostatic potential, HSE06's valence-band top lies 0.86 eV below r²SCAN's, and its conduction-band bottom 0.35 eV above r²SCAN's, whose gap is 6.31 eV with the supercell's settings. Unless it is said below, a deep level stays put while those edges move, so its depth changes by that edge's shift.", "The defect's levels aren't settled, since at a charge of −3 the whole cell rearranged. Started from the same rearrangement, the perfect supercell gains nothing that matters in PBEsol, so the rearrangement is the defect's own, and reaches too far for this cell.", "The study goes on without counting those runs of the defect, so none of the numbers below is settled. That leaves no calculated state at a charge of −3, though one there may be stable. It may lie far lower, so any formation energy below may be far too high, and any charge beyond those that were calculated is a guess. As the Fermi level rises through the gap, the defect's charge goes from +1 to −1, then −2. (+1/−1) lies 5.41 eV above the valence-band top and 2.11 eV below the conduction-band bottom. It takes more than one electron at once (negative U), and there the charge 0 lies 0.50 eV higher. (−1/−2) lies 6.33 eV above the valence-band top and 1.19 eV below the conduction-band bottom. A missing state could only deepen the donor level.", "At a charge of +1, it has 8 O at 2.35 to 2.62 Å and 2 B at 2.86 to 2.89 Å, where Ca had 8 O at 2.34 to 2.72 Å and 2 B at 2.83 Å. At a charge of −1, it has 8 O at 2.22 to 2.87 Å and 1 B at 2.98 Å, where Ca had 8 O at 2.34 to 2.72 Å and 2 B at 2.83 Å (of which 1 B is now 3.50 Å away), and lies 0.4 Å off the site, and one B atom has moved 1.3 Å away from the defect's site. At a charge of −2, with one unpaired electron and 61% of the atoms' spin on one B, it has 8 O at 2.18 to 2.86 Å and 1 B at 2.96 Å, where Ca had 8 O at 2.34 to 2.72 Å and 2 B at 2.83 Å (of which 1 B is now 3.56 Å away), and lies 0.4 Å off the site, and one B atom has moved 1.4 Å away from the defect's site.", "Formation energy, not settled: 0.12 eV with the Fermi level in mid-gap (−3.64 eV at the valence-band top and −1.52 eV at the conduction-band bottom), under the conditions of growth that favour the defect most, with chemical potentials, counted from the elements at 0 K, of −3.89 eV for Pm and −3.49 eV for Ca, in equilibrium with solid CaB₄O₇ from the Materials Project, solid B₆O from the Materials Project and solid Pm₂B₄O₉ (structure by analogy). Where the energy is below zero, the defect would form until it had moved the Fermi level.", "At a charge of −2 the defect can capture a hole from the valence-band top, which frees 6.33 eV. Its luminescence isn't settled, since its levels aren't, so these numbers are only for information. The atoms then move, by 2.5 amu^½ Å in mass-weighted distance, and give 1.15 eV to phonons, so the emission peaks at 5.18 eV. Of that relaxation, 0.35 eV is the correction for the cell's size, mostly for the ions' polarisation beyond it. The motion and its forces are only those within the cell. By the forces that set off that motion, the phonons' mean energy is 114 meV, and so the Huang–Rhys factor is 10. That makes the band 0.85 eV wide at half its height in the cold, and 0.86 eV at 300 K. The two states' parabolas cross 5.8 eV up, which is the classical barrier to capture without light. Any error in HSE06's gap passes into these energies.", "At a charge of −3 at least one starting structure didn't settle, or rearranged the whole cell, and is left out. The 4f electrons of Pm are held in the core, so any band edge, level or trapping that they would bring is left out.", "These further numbers aren't settled. A state at a charge of −3 isn't counted, since the whole cell rearranged. If it is counted, then by r²SCAN's own states, at +1, 0, −1, −2 and −3, (−1/−3) lies 1.41 eV below the conduction-band bottom."]}, "run_times": {"this_property": ["Our DFT code, r²SCAN single point (76 atoms, 16 k-points): 23 s on 16 vCPUs (Intel Xeon).", "Our DFT code, HSE06 single point (76 atoms, 8 k-points): 2.4 min on 32 vCPUs (Intel Xeon).", "Our DFT code, r²SCAN single point with band energies (76 atoms, 36 k-points, bands at 4 k-points): 23 s on 16 vCPUs (Intel Xeon).", "Our DFT code, r²SCAN DFPT Γ-point phonons, permittivity and Born charges with their ground state (76 atoms, 16 k-points, further k-points of its own for the field's response): 12 min on 16 vCPUs (Intel Xeon).", "pydefect, finite-size charge corrections, 23 runs: 1 to 3 s each on 4 vCPUs (AMD EPYC), summing to 57 s.", "Its runs, timed or not, include those on the perfect crystal, and any on an element, but not those behind its hull of competing phases."]}}